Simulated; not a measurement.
{"formula": "Ti4Rh5In", "space_group": "P4/mmm", "property": "optical response and colour of a metal", "method": {"name": "r²SCAN", "program": "dft", "known_error": "In our tests on 21 metals, its reflectance near 633 nm missed the measured one by 4 percentage points in the median, but by 19 to 28 in copper, TiN and AuAl₂, and in an earlier test by 38 in VN."}, "notes": ["The spectrum is that of independent particles, without local fields or spin–orbit coupling. The free electrons' damping isn't calculated, but taken as 0.1 eV. The transitions between bands are smeared by 0.1 eV, and their lifetimes, which would smooth peaks and dips, are left out.", "A reflectance is a flat surface's at normal incidence, and the colour is that of its mirror reflection in daylight. They and ε are means over polarisations. The film is free-standing and has that mean ε, and the sunlight is AM1.5G. The sphere is far smaller than the wavelength, and a value for a range is a mean over photon energy. The dip is the lowest clear local minimum from 390 to 750 nm, and its place is only rough.", "The lowest plasmon is taken as the first energy at which ε₁ rises through zero with an ε₂ under 2, or under 5 if that zero is sharp. The strongest peak of energy loss can lie far higher. Over 8 eV ε₁ often grazes zero, so the plasmon can be many eV wide, and another zero could have counted. Its energy hasn't been tested against measurement."], "structure": {"cell": {"a": 2.995, "c": 16.876}, "sites": [["Ti", "2g", 0, 0, 0.0986], ["Ti", "2g", 0, 0, 0.2955], ["Rh", "1c", 0.5, 0.5, 0], ["Rh", "2h", 0.5, 0.5, 0.1977], ["Rh", "2h", 0.5, 0.5, 0.3843], ["In", "1b", 0, 0, 0.5]], "relaxed_in": "r²SCAN", "starting_structure": "a calculated one from the Alexandria database"}, "values": {"unscreened_plasma_energy_of_free_electrons_eV": 4.02, "least_unscreened_plasma_energy_over_polarisations_eV": 3.67, "polarisation_of_plasmon_and_onset": "along c", "lowest_plasmon_eV": 11.66, "interband_onset_eV": null, "reflectance_percent": {"450 nm": 50, "550 nm": 47, "633 nm": 46, "650 nm": 47}, "permittivity_at_633_nm": {"ε1": 5.4, "ε2": 17}, "dip_in_reflectance": {"wavelength_nm": 610, "reflectance_percent": 46}, "interband_ε2": {"0.5 eV": 71, "0.75 eV": 39, "1 eV": 33, "1.25 eV": 29, "1.5 eV": 23, "2 eV": 17, "3 eV": 21, "5 eV": 12}, "colour_CIELAB": {"L*": 74, "a*": 1, "b*": -3, "C*": 3}, "sunlight_absorbed_by_an_opaque_piece_percent": 44, "daylight_through_a_10_nm_film_percent": 25, "width_of_hyperbolic_range_eV": 0.0, "absorption_of_a_small_sphere_in_water_um2_per_um3": {"400 to 700 nm": 10, "700 to 1350 nm": 5.7}, "mean_interband_ε2_from_800_to_2500_nm": 36}, "ground_state": {"method": "r²SCAN", "program": "dft", "energy_above_hull_meV_per_atom": 29, "magnetic_order": "none"}, "notes_on_the_results": {"notes": ["The free electrons' plasma energy is 4.02 eV (3.7 across c and 4.7 along c). The plasmon is given for light polarised along c, where the crystal conducts best. That polarisation's ε₁ first rises through zero at 1.80 eV, but with an ε₂ of 11 that is too damped to count as a plasmon. The lowest zero that is sharp, or has little loss, is the plasmon at 11.66 eV.", "Up to 8 eV, the mean ε₂ of the transitions between bands has a local peak of 23 at 3.3 eV. For light polarised along c, the ε₂ of the transitions between bands is already over 1 at 0.3 eV, the lowest energy that is looked at, so no onset is given. A clear window, in which it stays under 1 just above the plasmon, is looked for only where the plasmon lies under 5 eV.", "At 633 nm, by axis, ε is 6.4 + 21i across c and 3.5 + 10i along c. Depending on the polarisation, it reflects 51% across c and 38% along c, a contrast of 13 points.", "The absorption of a small sphere of it in water has no strong, clear peak between 0.5 and 5 eV, but rises to 40 μm² per μm³ by 5 eV. The sphere's plasmon needs ε₁ near −3.5 and a small ε₂.", "From 0.82 eV to 1.80 eV, ε₁ is negative for one polarisation and positive for another, and that is the widest of several such stretches. But to count as hyperbolic it has to be larger in size than ε₂ in both, and no such range is 0.05 eV wide. Within that stretch it comes nearest at 1.02 eV, where ε is 6.5 + 36i across c and −27 + 31i along c."]}, "run_times": {"this_property": ["r²SCAN single point with independent-particle optics (10 atoms, 400 k-points, 168 bands, k·p interpolation between the k-points): 3.0 min on 4 vCPUs (AMD EPYC)."]}}